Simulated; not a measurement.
{"formula": "MnAlPa2O8", "space_group": "C2/m", "property": "effective masses", "method": {"name": "r²SCAN without spin–orbit coupling or phonons, as the bare bands' conductivity masses, averaged over each edge's carriers at 300 K", "program": "The DFT code and BoltzTraP2 26.3.1", "known_error": "We have no test on magnets or on f bands, whose masses depend strongly on the functional."}, "notes": ["A carrier's mass is the harmonic mean over directions.", "The distance to the next band is the least at one k-point, among the states within 0.1 eV of the edge.", "The moments are held in their order, which a real crystal may have lost at 300 K. Another order, even of nearly the same energy, can halve or double a heavy mass.", "Values are capped at 50 mₑ. A heavier mass is only rough, and the interpolation's noise can make it far too light.", "In reality an actinide's 5f bands are much changed by spin–orbit coupling and by correlation, which are left out, so the figures for any edge that is made of them are only a rough guide.", "The remaining notes are on the crystal's structure and ground state.", "Few compounds of Pa have been made, so a missing competing phase is likelier than usual.", "r²SCAN can choose the wrong magnetic order, or give one to a crystal that really has none."], "caution": "The crystal's structure or ground state is in some doubt; see the notes after the results.", "values": {"electron_mass_mₑ": 2.5, "electron_masses_by_direction_mₑ": {"along b": 0.93, "along a": 8.7, "normal to the ab plane": "over 50"}, "electron_density_of_states_mass_mₑ": 5.4, "effective_density_of_conduction_states_at_300_K_per_cm3": 3.1e+20, "distance_to_the_next_conduction_band_of_its_spin_eV": 0.75, "hole_mass_mₑ": 1.4, "hole_masses_by_direction_mₑ": {"at 2° from the normal to the bc plane": 0.57, "along b": 4.2, "at 2° from c": 9.6}, "hole_density_of_states_mass_mₑ": 2.5, "effective_density_of_valence_states_at_300_K_per_cm3": 1e+20, "distance_to_the_next_valence_band_of_its_spin_eV": 0.04}, "structure": {"cell": {"a": 6.732, "b": 6.37, "c": 7.112, "beta": 95.51}, "sites": [["Mn", "2a", 0, 0, 0], ["Al", "2c", 0, 0, 0.5], ["Pa", "4i", 0.4935, 0, 0.2538], ["O", "4g", 0, 0.2937, 0], ["O", "4h", 0, 0.2897, 0.5], ["O", "4i", 0.1726, 0, 0.2371], ["O", "4i", 0.2003, 0, 0.7014]], "relaxed_in": "r²SCAN", "starting_structure": "a calculated one from the Alexandria database"}, "ground_state": {"method": "r²SCAN", "program": "dft", "energy_above_hull_meV_per_atom": 134, "magnetic_order": "antiferromagnetic"}, "notes_on_the_results": {"notes": ["Electrons: 0.93 mₑ along b, 8.74 along a and 160 normal to the ab plane, with a harmonic mean of 2.51. Their density-of-states mass, with all bands and valleys, is 5.38 mₑ. At the edge's own wavevector, the next band of its spin lies 1.03 eV higher. Among the states within 0.1 eV of the edge, that vertical distance falls to about 0.75 eV.", "The magnetic cell is twice as large as the crystal's primitive cell. That folds the bands, so the next band can be the same one, brought from another wavevector.", "The remaining notes are on the crystal's structure and ground state.", "Without a U, the gap in r²SCAN of a compound with moments on an open d shell can be several times too narrow."]}, "run_times": {"this_property": ["r²SCAN single point with band energies, 6 runs (24 atoms, 128 k-points, spin-polarised): from 25 s (bands at 9 k-points) to 99 s (bands at 320 k-points) on 16 vCPUs, summing to 5.5 min.", "BoltzTraP2, band interpolation and Boltzmann transport (24 atoms, 12 bands, 574 irreducible k-points): 37 s on 4 vCPUs (AMD EPYC).", "Together these used 90 vCPU-minutes."]}}